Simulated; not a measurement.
{"formula": "Cu3Au3Ga", "space_group": "P6_3/m", "property": "relaxed structure and formation energy", "method": {"name": "r²SCAN", "program": "dft", "known_error": "On alloys and other crystals with few anions or none in our tests, it missed measured formation enthalpies by 0.05 eV per atom and volumes by 1.5% on average."}, "notes": ["A learned potential took the relaxation's first steps, and DFT finished it. No distortion of lower symmetry was looked for, except any that an order of spins or orbitals brings, so the crystal may be unstable against one.", "The values with spin–orbit coupling rest on a further run, with no atom moved. All the others leave it out.", "The hull is built from a list of measured and predicted phases of these elements, in the same method. Most of those were relaxed by a learned potential and then loosely by DFT, which in a few left the potential's cell as it was.", "In our tests the cohesive energies of 22 transition metals missed by 0.4 eV per atom on average, and a compound carries its elements' errors in proportion.", "The states at the Fermi level are averaged over about 0.1 eV.", "The formation energy is relative to fcc Cu, fcc Au and α-Ga.", "Our list of phases has no other structure of this formula, so none was compared."], "values": {"formation_energy_eV_per_atom": -0.067, "energy_above_hull_meV_per_atom": 31, "cohesive_energy_eV_per_atom": 3.61, "band_gap_eV": 0.0, "states_at_fermi_level_per_eV_per_atom": 0.26, "unenhanced_sommerfeld_coefficient_mJ_per_K2_per_mol_of_atoms": 0.61, "density_g_per_cm3": 13.72, "volume_Å3_per_atom": 14.72, "magnetic_order": "none", "formation_energy_with_spin_orbit_eV_per_atom": -0.076, "band_gap_with_spin_orbit_eV": 0.0, "states_at_fermi_level_with_spin_orbit_per_eV_per_atom": 0.27, "dimensions_of_bonding": 3, "is_polar": false, "nearest_neighbours_Å": {"Cu–Cu": 2.56, "Au–Ga": 2.58}, "neighbours": {"Cu": "4 Cu (2 at 2.56 and 2 at 2.85 Å), 5 Au at 2.65 to 2.79 Å and 3 Ga (2 at 2.70 and 1 at 2.84 Å) [anticuboctahedron]", "Au": "1 Ga at 2.58 Å, 5 Cu at 2.65 to 2.79 Å and 6 Au (4 at 2.86 and 2 at 3.01 Å) [anticuboctahedron]", "Ga": "3 Au at 2.58 Å and 9 Cu (6 at 2.70 and 3 at 2.84 Å) [anticuboctahedron]"}, "lowest_mixture_of_other_formulas": [{"formula": "CuAu", "space_group": "P4/mmm", "share_of_atoms": 0.429, "formation_energy_eV_per_atom": -0.055, "structure_is_from": "the Materials Project"}, {"formula": "Cu3Au", "space_group": "Pm-3m", "share_of_atoms": 0.286, "formation_energy_eV_per_atom": -0.041, "structure_is_from": "the Materials Project"}, {"formula": "AuGa", "space_group": "Pnma", "share_of_atoms": 0.286, "formation_energy_eV_per_atom": -0.219, "structure_is_from": "the Materials Project"}], "energy_above_that_mixture_meV_per_atom": 31}, "structure": {"cell": {"a": 7.248, "c": 4.528}, "sites": [["Cu", "6h", 0.4871, 0.1119, 0.25], ["Au", "6h", 0.0589, 0.795, 0.25], ["Ga", "2c", "1/3", "2/3", 0.25]], "relaxed_in": "r²SCAN", "before_relaxation": {"source": "a calculated one from the Alexandria database", "space_group": "P6_3/m", "cell": {"a": 7.336, "c": 4.592}, "sites": [["Cu", "6h", 0.4865, 0.1113, 0.25], ["Au", "6h", 0.0589, 0.796, 0.25], ["Ga", "2c", "1/3", "2/3", 0.25]]}}, "notes_on_the_results": {"notes": ["No lower state came from starting with parallel spins."]}, "run_times": {"relaxation_and_ground_state": ["The learned potential PET-MAD, first guess at the structure, which DFT may not use (14 atoms): 14 s on 4 vCPUs (AMD EPYC).", "r²SCAN single point, 4 runs (14 atoms): from 16 s (200 k-points, light settings) to 78 s (200 k-points, spin-polarised, light settings) on 4 vCPUs (Intel Xeon), summing to 3.0 min.", "r²SCAN single point (14 atoms, 539 k-points): 13 s on 16 vCPUs (Intel Xeon).", "r²SCAN relaxation (14 atoms, 200 k-points, 6 steps): 35 s on 16 vCPUs (AMD EPYC).", "r²SCAN single point with band energies (14 atoms, 324 k-points, bands at 146 k-points): 30 s on 16 vCPUs (AMD EPYC).", "r²SCAN single point with density of states (14 atoms, 112 k-points, 896-point k-mesh for the density of states): 15 s on 16 vCPUs (Intel Xeon).", "r²SCAN+SOC single point with density of states (14 atoms, 112 k-points, 896-point k-mesh for the density of states): 4.1 min on 16 vCPUs (Intel Xeon).", "Together these used 1.7 vCPU-hours."]}}